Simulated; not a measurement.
{"material": "perovskite AgNbO₃, stress-free", "wanted": "its permittivity, soft modes and gap, as a capacitor's dielectric", "series": ["perovskite ANbO₃, stress-free: A changes", "perovskite AgMO₃, stress-free: M changes"], "method": "Plane-wave PAW DFT in VASP 6.6.1 (a patched build, r10 and r13), at 0 K and without spin, in a neutral periodic cell, Ag₄Nb₄O₁₂. It has a cutoff of 600 eV, mostly the GW potentials, a correction for Pulay stress, and 16 k-points, moved a quarter of a step off Γ. The learned potential PET-MAD searched for distortions from 34 shaken starts, and PBEsol relaxed its lowest 3 minima and went on from the lowest. Each functional relaxed the atoms and the lattice itself, and went on downhill wherever a vibration at Γ was unstable, alone or with a strain, whose stiffness was taken from the learned potential. So only distortions with this cell's period were tried. PBEsol then relaxed the cell again from forms in which some or all of its oppositely polarised chains of octahedra were made parallel, and from the forms into which a field of 1 MV/cm, in any functional, had switched it while storing under a quarter of its work. The forms that the field gave in r²SCAN+rVV10 were also relaxed in their own functional. None ended in another form of this phase that was clearly lower. Force constants are by central differences: along all 57 directions in PBEsol, and along the soft and polar ones (17 in r²SCAN+rVV10 and 18 in the LDA) in the others, with PBEsol's between the rest. Optical permittivities and Born charges are by perturbation theory, which VASP doesn't have for meta-GGAs. So each permittivity that is labelled r²SCAN+rVV10 has that functional's structure and forces, but PBEsol's optical part and Born charges on that structure. For fields of 1 MV/cm, the atoms are relaxed at fixed strain under the field's forces on their zero-field Born charges, with the symmetry that the field leaves. Gaps are on a finer mesh through Γ. A hybrid's is for the r²SCAN+rVV10 structure, as PBEsol's gap there plus the hybrid's change from it on a coarse mesh. The dielectric-dependent hybrid is PBE0 with its share of exact exchange set to 1 over PBEsol's mean optical permittivity there.", "definitions": "Permittivities are relative and at fixed strain, for one domain with classical ions at 0 K, and have no part from moving walls, hopping defects or carriers. a, b and c are the conventional axes of the ideal perovskite structure, as this cell deforms them. Where it shears them, values along a, b and c are along the three perpendicular directions that lie nearest to them. A mean is a third of the trace. A numerical range is for every force constant being 0.1 eV/Å² stiffer or softer, and a permittivity is given as over a value where a direction that carries a dipole is too flat to resolve. The permittivity between two fields is the change in electric displacement over the change in field, each applied to the relaxed cell. An axis's soft mode is the lowest transverse vibration that gives at least a tenth of the ions' permittivity along it, or else the one that gives most. Where several give about a tenth, a slight change in the forces can change which that is. A negative frequency is an imaginary one. A polar distortion is one that allows a polarisation which the ions on their ideal sites wouldn't, and may be only a dopant's off-centring. Shifts are from the nearest ideal sites, less the anions' mean shift. Their polarisation has no part from the electrons, and includes that of the atoms that move around a dopant or vacancy, which isn't ferroelectricity. Space groups hold within 0.012 Å, and coordinations are Hoppe's effective ones. A cell's framework is the bonds of the cations on Nb's sites, up to 1.3 times each one's mean length. The cell counts as its phase while it keeps most of the ideal framework's bonds, gains few others, and keeps roughly its shape, so it may be tilted, distorted, or rebuilt around a dopant.", "known_errors": ["Against measurements, where the first method is judged by marks that were set beforehand. In these checks alone, a cell with any polar distortion counts as having a 1/ε of 0, since none of the measured crystals is ferroelectric.", "1/ε of titanates and KTaO₃ at room temperature, in r²SCAN+rVV10, PBEsol and the LDA: 5 values are off by a mean 46%, 61% and 32%, or with signs −43%, −61% and −12% (mark 20%). That misses. Scored again afterwards, with each polar cell's own permittivity: 5 values are off by a mean 36%, 42% and 32%, or with signs −33%, −41% and −12%.", "1/ε of rutile, titanates and BaZrO₃ under 50 K, in r²SCAN+rVV10, PBEsol and the LDA: 6 values are off by a mean 32%, 49% and 31%, or with signs −27%, −49% and −2.7% (mark 20%). That misses.", "1/ε between undoped oxides or their axes, in r²SCAN+rVV10, PBEsol and the LDA: 20 changes are off by 23%, 24% and 26% of their mean size (mark 50%); the sign is right in 20, 20 and 20 of 20 (mark 80%). That passes. Scored again afterwards, with each polar cell's own permittivity: 20 changes are off by 24%, 26% and 26% of their mean size; the sign is right in 20, 19 and 20 of 20.", "Whether a crystal, alloy or strained film is ferroelectric when cold, in r²SCAN+rVV10, PBEsol and the LDA: it's right in 17, 15 and 17 of 19 (mark 80%). That passes.", "SrTiO₃'s permittivity between ±1 MV/cm at room temperature, from a fit that is probably extrapolated, and which of two directions in rutile a field lowers more, in r²SCAN+rVV10, PBEsol and the LDA: 1 value is off by 39%, 54% and 17%, or with signs 39%, 54% and 17% (mark 30%); the sign is right in 1, 1 and 1 of 1 (mark 100%). That misses.", "Undoped oxides' soft modes at room temperature, in r²SCAN+rVV10, PBEsol and the LDA: 11 values are off by a mean 17%, 27% and 15%, or with signs −14%, −27% and −9% (mark 15%). That misses.", "Undoped oxides' lattice constants at room temperature, in r²SCAN+rVV10, PBEsol and the LDA: 12 values are off by a mean 0.2%, 0.3% and 1.2%, or with signs −0.2%, −0.3% and −1.2% (mark 0.5%). That passes.", "Undoped oxides' optical permittivity, which for the first method is PBEsol's on its structure, in r²SCAN+rVV10, PBEsol and the LDA: 7 values are off by a mean 15%, 16% and 15%, or with signs 15%, 16% and 15% (mark 10%). That misses.", "Undoped oxides' gaps, mostly optical ones, in HSE06, the dielectric-dependent hybrid, r²SCAN+rVV10, PBEsol and the LDA: 18 values are off by a mean 8%, 6%, 29%, 42% and 40%, or with signs −2.6%, 3.0%, −29%, −42% and −40% (mark 10%); 11 changes are off by 38%, 20%, 38%, 48% and 43% of their mean size (mark 50%); the sign is right in 10, 11, 10, 9 and 10 of 11 (mark 80%). That passes.", "A ferroelectric cell's permittivity is that of one frozen domain. So a dopant or strain that makes it more polar can lower it here, and yet raise it at room temperature, by bringing the Curie point nearer. No such permittivity has a check against measurements.", "A finer k-mesh moved a soft mode's force constant by up to 0.1 eV/Å² in rutile, anatase and SrTiO₃, which is about 3% of a permittivity of 100, and 30% of one of 1,000. Equivalent axes can differ by as much. Four cases were repeated whole on finer meshes, which moved their gaps by under 1%.", "In the first 63 repeats in Quantum ESPRESSO, with other potentials, PBEsol's 1/ε differed by a median 3%. Soft crystals differed more: KTaO₃'s permittivity was about 330 here and 2,500 there, and BaO's 109 and 75.", "The learned potential slightly favours polar forms. Of the first 135 cells that were searched again from another seed, two ended lower, by 1 and 4 meV per formula unit. "], "doubts": ["Some of these results are doubtful; see the notes after them."], "static_permittivity_along_a_b_c": {"r²SCAN+rVV10": [81.9, 81.9, 38.5], "PBEsol": [73.7, 73.7, 35.2], "LDA": [81.1, 81.1, 41.9]}, "mean_static_permittivity": {"r²SCAN+rVV10": 67.4, "PBEsol": 60.9, "LDA": 68.0}, "principal_static_permittivities": {"r²SCAN+rVV10": [36.9, 67.0, 98.4], "PBEsol": [33.5, 62.5, 86.6], "LDA": [39.5, 69.1, 95.4]}, "optical_permittivity_along_a_b_c": {"PBEsol on the r²SCAN+rVV10 structure": [7.37, 7.37, 7.02], "PBEsol": [7.47, 7.47, 7.01], "LDA": [7.77, 7.77, 7.38]}, "along b (the most polarisable axis in PBEsol)": {"static_permittivity's_numerical_range": {"r²SCAN+rVV10": [79.4, 84.6], "PBEsol": [71.7, 75.9], "LDA": [78.8, 83.6]}, "permittivity_between_fields_of_±1_MV_per_cm": {"r²SCAN+rVV10": 294, "PBEsol": 265, "LDA": 228}, "polarisation_gained_in_each_field_uC_per_cm2": {"r²SCAN+rVV10": [25.91, 25.91], "PBEsol": [23.33, 23.33], "LDA": [20.08, 20.08]}, "energy_stored_in_each_field_J_per_cm3": {"r²SCAN+rVV10": [6.26, 6.26], "PBEsol": [11.29, 11.29], "LDA": [12.36, 12.36]}}, "soft_mode_along_a_b_c_per_cm": {"r²SCAN+rVV10": [156, 156, 200], "PBEsol": [163, 163, 194], "LDA": [91, 91, 158]}, "its_share_of_the_ions'_permittivity": {"r²SCAN+rVV10": [0.47, 0.47, 0.2], "PBEsol": [0.45, 0.45, 0.14], "LDA": [0.12, 0.12, 0.14]}, "the_cell's_lowest_and_highest_optical_vibration_per_cm": {"PBEsol": [53, 864]}, "gap_eV": {"r²SCAN+rVV10": 2.01, "PBEsol": 1.63, "LDA": 1.45, "HSE06": 3.07, "dielectric-dependent hybrid": 2.86}, "dielectric-dependent_hybrid's_share_of_exact_exchange": 0.138, "space_group": {"r²SCAN+rVV10": "P2_1/c", "PBEsol": "P2_1/c", "LDA": "P2_1/c"}, "a_b_c_A": {"r²SCAN+rVV10": [3.911, 3.911, 3.958], "PBEsol": [3.898, 3.898, 3.955], "LDA": [3.863, 3.863, 3.909]}, "angles_deg": {"r²SCAN+rVV10": [89.1, 89.1, 89.1], "PBEsol": [88.7, 88.7, 88.6], "LDA": [88.5, 88.5, 88.4]}, "volume_per_formula_unit_A3": {"r²SCAN+rVV10": 60.52, "PBEsol": 60.05, "LDA": 58.26}, "mean_polar_shift_of_Nb_along_a_b_c_A": {"r²SCAN+rVV10": [0.0, 0.0, 0.0], "PBEsol": [0.0, 0.0, 0.0], "LDA": [0.0, 0.0, 0.0]}, "mean_angle_at_the_anions_that_join_octahedra_deg": {"r²SCAN+rVV10": 158.9, "PBEsol": 157.1, "LDA": 155.4}, "what_explains_them_in_r²SCAN+rVV10": {"by_element": {"Ag": {"mean_bond_A": 2.596, "shortest_bond_A": 2.388, "coordination": 8.0, "largest_shift_A": 0.06, "mean_PBEsol_born_charge_along_a_b_c_e": [1.4, 1.4, 1.41]}, "Nb": {"mean_bond_A": 1.971, "shortest_bond_A": 1.884, "coordination": 5.5, "largest_shift_A": 0.2, "mean_PBEsol_born_charge_along_a_b_c_e": [8.47, 8.47, 7.83]}, "O": {"largest_shift_A": 0.38, "mean_PBEsol_born_charge_along_a_b_c_e": [-3.29, -3.29, -3.08]}}, "framework's_bonds": {"ideal": 24, "lost": 0, "new": 0}, "valence_edge": {"over_the_mean_potential_at_the_oxygen_cores_eV": 123.1, "elements'_shares": {"Ag": 0.63, "O": 0.36}}, "conduction_edge": {"over_the_mean_potential_at_the_oxygen_cores_eV": 125.11, "elements'_shares": {"Nb": 0.91, "O": 0.09}}}, "r²SCAN+rVV10_structure": {"cell_A": [[3.94, 3.94, 0.06], [3.882, -3.882, 0.0], [-0.061, -0.061, -7.916]], "fractional_positions": {"Ag": "0.0092 0.9990 0.4975; 0.0092 0.0010 0.9975; 0.4908 0.5010 0.5025; 0.4908 0.4990 0.0025", "Nb": "0.9955 0.4821 0.7278; 0.9955 0.5179 0.2278; 0.5045 0.9821 0.7722; 0.5045 0.0179 0.2722", "O": "0.0008 0.5632 0.4967; 0.0008 0.4368 0.9967; 0.2159 0.2147 0.7185; 0.4992 0.9368 0.5033; 0.2841 0.2853 0.2815; 0.4992 0.0632 0.0033; 0.2841 0.7147 0.7815; 0.2159 0.7853 0.2185; 0.7120 0.2853 0.7184; 0.7880 0.7853 0.7816; 0.7880 0.2147 0.2816; 0.7120 0.7147 0.2184"}}, "notes_on_the_results": {"doubts": ["In r²SCAN+rVV10 a field of 1 MV/cm seems to switch the cell to another polarisation or form, so the permittivity between the fields includes that jump, and may not be reversible.", "In PBEsol and the LDA a field of 1 MV/cm polarises it over 50% more than its static permittivity would, so it's probably driven into or near another form, and may not come back."]}, "run_times": ["a search with the learned potential PET-MAD, 4 runs (10 to 20 atoms): 32 to 161 s each on 16 vCPUs (AMD EPYC, Intel Xeon).", "PBEsol relaxation in VASP, 51 runs (10 to 20 atoms): 98 to 1,248 s each on 16 vCPUs (AMD EPYC, Intel Xeon).", "PBEsol forces on displaced atoms in VASP, 2 runs (20 atoms): 1,045 to 1,264 s each on 16 vCPUs (AMD EPYC, Intel Xeon).", "r²SCAN+rVV10 relaxation in VASP, 9 runs (10 to 20 atoms): 482 to 1,273 s each on 16 vCPUs (AMD EPYC, Intel Xeon).", "PBEsol permittivity and Born charges by perturbation theory in VASP, 2 runs (20 atoms): 1,042 to 1,066 s each on 16 vCPUs (AMD EPYC).", "r²SCAN+rVV10 forces on displaced atoms in VASP, 3 runs (20 atoms): 577 to 1,070 s each on 16 vCPUs (AMD EPYC).", "LDA relaxation in VASP, 6 runs (10 to 20 atoms): 78 to 1,228 s each on 16 vCPUs (AMD EPYC, Intel Xeon).", "LDA forces on displaced atoms in VASP, 2 runs (20 atoms): 198 to 903 s each on 16 vCPUs (AMD EPYC).", "r²SCAN+rVV10 relaxation under constant forces in VASP, 3 runs (20 atoms): 1,203 to 1,440 s each on 16 vCPUs (AMD EPYC, Intel Xeon).", "PBEsol relaxation under constant forces in VASP (20 atoms): 864 s on 16 vCPUs (AMD EPYC).", "LDA permittivity and Born charges by perturbation theory in VASP (20 atoms): 1,058 s on 16 vCPUs (AMD EPYC).", "LDA relaxation under constant forces in VASP (20 atoms): 1,195 s on 16 vCPUs (AMD EPYC).", "r²SCAN+rVV10 levels on a fine mesh in VASP (20 atoms): 382 s on 16 vCPUs (AMD EPYC).", "PBEsol levels on a fine mesh in VASP, 5 runs (10 to 20 atoms): 64 to 364 s each on 16 vCPUs (AMD EPYC).", "LDA levels on a fine mesh in VASP (20 atoms): 350 s on 16 vCPUs (AMD EPYC).", "HSE06 single point in VASP, 4 runs (10 to 20 atoms): 455 to 868 s each on 32 vCPUs (AMD EPYC, Intel Xeon).", "dielectric-dependent hybrid single point in VASP (20 atoms): 527 s on 32 vCPUs (AMD EPYC)."]}